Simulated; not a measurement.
{"formula": "C30H20Cu4N2O16", "space_group": "P-1", "property": "surface energy and band edges", "of": {"face": "(1 0 1)", "termination": "half a plane of O, with CO (out of CO2) at 0.70 Å, H (out of CH) at 0.89 Å, 2 C at 1.41 Å, O (out of OH) at 1.89 Å, C2H at 2.10 Å, H (out of OH) at 2.61 Å, 2 C at 2.80 Å, C at 3.00 Å, OH2 at 3.37 Å, C (out of CH) at 3.63 Å, O (out of CO2) at 3.89 Å, C at 4.09 Å, H at 4.45 Å, half a plane of O at 4.57 Å, Cu at 4.73 Å, OH at 5.06 Å, C2ONH at 5.26 Å, Cu2C6H4 at 5.66 Å, C2ONH at 6.06 Å, OH at 6.26 Å, Cu at 6.59 Å, 2 O at 6.74 Å, H at 6.87 Å, C at 7.23 Å, CO2 at 7.43 Å and CH at 7.65 Å beneath it as cut"}, "method": {"name": "r²SCAN+rVV10 on a slab", "program": "dft"}, "notes": ["The cut isn't flat, but goes round some atoms.", "The cut breaks 3.7 Cu–O (1.94 to 1.95 Å) bonds per nm², besides 1.8 H···O (1.83 Å) hydrogen bonds, for the two new faces together.", "The slab is bare and stoichiometric. A learned potential (PET-OMat) chose its cut and starting positions, from which r²SCAN+rVV10 relaxed it, with its middle held.", "The remaining notes are on the crystal's structure and ground state.", "r²SCAN binds monovalent Cu in oxides too weakly against divalent Cu and the metal, by about 0.1 eV for each Cu atom in our test against measurement. So it makes Cu₂O unstable against CuO and Cu, though the real one is stable.", "Without a U, the gap in r²SCAN+rVV10 of a compound with moments on an open d shell can be several times too narrow.", "r²SCAN+rVV10 can choose the wrong magnetic order, or give one to a crystal that really has none."], "values": {"surface_energy_J_per_m2": null, "ionisation_energy_eV": null, "electron_affinity_eV": null}, "structure": {"cell": {"a": 8.124, "b": 9.942, "c": 10.772, "alpha": 63.18, "beta": 72.64, "gamma": 76.49}, "sites": [["N", "2i", 0.1788, 0.3154, 0.2667], ["H", "2i", 0.0088, 0.1561, 0.398], ["H", "2i", 0.0632, 0.1178, 0.8893], ["H", "2i", 0.1213, 0.1402, 0.7108], ["H", "2i", 0.127, 0.7219, 0.4357], ["H", "2i", 0.2175, 0.624, 0.3004], ["H", "2i", 0.2417, 0.6418, 0.967], ["H", "2i", 0.2691, 0.0389, 0.5735], ["H", "2i", 0.3343, 0.4862, 0.1469], ["H", "2i", 0.381, 0.9006, 0.9397], ["H", "2i", 0.4583, 0.6013, 0.5677], ["Cu", "2i", 0.32, 0.1941, 0.156], ["Cu", "2i", 0.4967, 0.8651, 0.1421], ["C", "2i", 0.0248, 0.67, 0.5265], ["C", "2i", 0.0354, 0.4623, 0.4506], ["C", "2i", 0.0504, 0.2602, 0.3809], ["C", "2i", 0.0741, 0.0609, 0.8205], ["C", "2i", 0.1046, 0.9789, 0.162], ["C", "2i", 0.1662, 0.5202, 0.3293], ["C", "2i", 0.2327, 0.4445, 0.2413], ["C", "2i", 0.2528, 0.8494, 0.7805], ["C", "2i", 0.2807, 0.6927, 0.852], ["C", "2i", 0.2923, 0.9174, 0.6325], ["C", "2i", 0.3538, 0.6027, 0.7764], ["C", "2i", 0.3673, 0.8269, 0.5569], ["C", "2i", 0.3832, 0.4342, 0.8589], ["C", "2i", 0.4002, 0.67, 0.6276], ["C", "2i", 0.4037, 0.9025, 0.3975], ["O", "2i", 0.1244, 0.1161, 0.1127], ["O", "2i", 0.1947, 0.9283, 0.8647], ["O", "2i", 0.2171, 0.866, 0.1983], ["O", "2i", 0.316, 0.0292, 0.3457], ["O", "2i", 0.3481, 0.3886, 0.9929], ["O", "2i", 0.4427, 0.3537, 0.7891], ["O", "2i", 0.5147, 0.8338, 0.329], ["O", "2i", 0.4953, 0.9118, 0.944]], "relaxed_in": "r²SCAN+rVV10", "starting_structure": "a measured one from the Crystallography Open Database", "slab": {"atoms": 288, "thickness_A": 26.9, "surface_cell": {"a": 9.94, "b": 11.39, "gamma": 105.1}}}, "ground_state": {"method": "r²SCAN+rVV10", "program": "dft", "energy_above_hull_meV_per_atom": 224, "magnetic_order": "antiferromagnetic"}, "notes_on_the_results": {"notes": ["The slab, or the cell that it's set against, may not have kept the crystal's state of spins and orbitals, since the slab has under a quarter of that cell's gap. More than 3.5 Å below the face, neighbouring atoms move 0.8 Å against each other as the slab relaxes, so it may no longer be a piece of this crystal. So its figures are unreliable, and none is given as a value."], "on_the_method": {"known_error": "None applies, since it gives no value."}}, "run_times": {"this_property": ["The learned potential PET-OMat, first guess at the structure, which DFT may not use (144 atoms): 95 s on 4 vCPUs (AMD EPYC).", "The learned potential PET-OMat, screening and relaxations of candidate slabs, 4 runs: from 9 s (at most 96 atoms) to 9.8 min (at most 200 atoms, 2 faces) on 16 vCPUs (Intel Xeon), summing to 19 min.", "r²SCAN+rVV10 relaxation in a fixed cell, 3 runs (144 atoms, spin-polarised, cell with vacuum): from 2.4 min (4 k-points, 11 steps) to 3.6 min (16 k-points, 9 steps) on 16 vCPUs (AMD EPYC), summing to 9.6 min.", "r²SCAN+rVV10 relaxation in a fixed cell (288 atoms, 16 k-points, spin-polarised, cell with vacuum, 19 steps): 31 min on 32 vCPUs (Intel Xeon).", "r²SCAN+rVV10 single point, 4 runs (144 atoms, spin-polarised): from 58 s (24 k-points) to 4.5 min (150 k-points) on 16 vCPUs (AMD EPYC), summing to 9.4 min.", "r²SCAN+rVV10 single point (288 atoms, 30 k-points, spin-polarised, cell with vacuum): 13 min on 32 vCPUs (Intel Xeon).", "r²SCAN+rVV10 single point with band energies (288 atoms, 30 k-points, bands at 14 k-points, spin-polarised, cell with vacuum): 17 min on 32 vCPUs (Intel Xeon).", "r²SCAN+rVV10 single point with band energies (144 atoms, 8 k-points, bands at 1 k-point, spin-polarised): 27 s on 16 vCPUs (AMD EPYC).", "HSE06 single point with band energies (144 atoms, 4 k-points, bands at 3 k-points, spin-polarised): 2.6 min on 32 vCPUs (AMD EPYC).", "Together these used 44 vCPU-hours.", "These runs were for 2 cuts of its faces together."]}}